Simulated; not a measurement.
{"formula": "Tm2Os3Ga10", "space_group": "P4/mbm", "property": "electric field gradients and quadrupole couplings", "method": {"name": "r²SCAN", "program": "our DFT code", "known_error": "These runs use's own PAW data, which differ from the ground state's."}, "notes": ["The gradients are for atoms at rest. Vzz is the tensor's principal value of largest size. A coupling is the size of eQVzz/h, for the isotope's tabulated quadrupole moment Q (Stone, IAEA, INDC(NDS)-0833, 2021). A site's number counts its element's sites in the structure's order.", "Spin–orbit coupling is left out, which can move the gradients at and beside Os. In our tests it moved some heavy elements' by next to nothing, and Bi's in Bi₂Se₃ by over half.", "In our tests on five metals of lanthanides with 4f in the core, each relaxed in both codes, our DFT code's and VASP's gradients at atoms other than the lanthanide and Pt differed by up to a quarter, and small ones and their asymmetries by more.", "Any hyperfine field from the 4f moments of Tm is left out.", "The remaining notes are on the crystal's structure and ground state.", "Tm is calculated as trivalent, with its 4f electrons held in the core, so their moment and levels are left out. Its PAW file is pslibrary's, regenerated with an added f projector that was set by agreement with VASP.", "The ground state's values with spin–orbit coupling are our DFT code's without it, plus the changes that VASP finds in r²SCAN, since our DFT code can't add it with our PAW files that hold 4f electrons in the core."], "caution": "Some of these results are doubtful; see the notes after them.", "values": {"sites": {"Tm": {"Vzz_1e21_V_per_m2": null}, "Os1": {"Vzz_1e21_V_per_m2": 3.07, "asymmetry": 0.0, "Vzz_axis": "along c", "isotope": "189Os", "quadrupole_coupling_size_MHz": 63.9, "highest_NQR_line_MHz": 32.0}, "Os2": {"Vzz_1e21_V_per_m2": -1.76, "asymmetry": 0.11, "Vzz_axis": "along c", "isotope": "189Os", "quadrupole_coupling_size_MHz": 36.5, "highest_NQR_line_MHz": 18.3}, "Ga1": {"Vzz_1e21_V_per_m2": -7.75, "asymmetry": 0.05, "isotope": "69Ga", "quadrupole_coupling_size_MHz": 32.0, "highest_NQR_line_MHz": 16.0}, "Ga2": {"Vzz_1e21_V_per_m2": 9.78, "asymmetry": 0.11, "isotope": "69Ga", "quadrupole_coupling_size_MHz": 40.5, "highest_NQR_line_MHz": 20.3}}}, "structure": {"cell": {"a": 8.804, "c": 6.329}, "sites": [["Tm", "4g", 0.1831, 0.6831, 0], ["Os", "2a", 0, 0, 0], ["Os", "4h", 0.1786, 0.6786, 0.5], ["Ga", "4f", 0, 0.5, 0.2826], ["Ga", "16l", 0.061, 0.2071, 0.2929]], "relaxed_in": "r²SCAN", "starting_structure": "a calculated one from the Materials Project"}, "ground_state": {"method": "r²SCAN", "program": "our DFT code", "energy_above_hull_meV_per_atom": 0, "magnetic_order_without_4f_moments": "none"}, "notes_on_the_results": {"notes": ["In 10²¹ V/m², Vzz comes out as +17.3 (asymmetry 0.51) at Tm. That isn't given as a value, since the 4f electrons are frozen as a round shell, which leaves out their own gradient.", "By Löwdin's projections in our DFT code, Os1's d orbitals hold 7.18 electrons, and dxy + dx²−y² − (dxz + dyz)/2 − dz² is +0.05, with z along the axis of Vzz; Os2's d orbitals hold 7.20 electrons, and dxy + dx²−y² − (dxz + dyz)/2 − dz² is −0.06, with z along the axis of Vzz. These counts move charge from anions to cations, so they compare only between sites with like neighbours, and to about 0.03 electron. A positive imbalance makes Vzz more positive, but uneven p orbitals, which aren't counted, often outweigh it.", "At Ga1 and Ga2, a coarser mesh of k-points may change the gradient by up to a quarter, or by 0.04 × 10²¹ V/m² where it is small.", "We haven't compared a gradient at Os1 and Os2 with measurement, so the known error doesn't cover it."]}, "run_times": {"this_property": ["Our DFT code, r²SCAN single point with electric field gradients (30 atoms, 200 k-points): 2.1 min on 4 vCPUs (Intel Xeon).", "Our DFT code, r²SCAN single point with electric field gradients on a coarser k-mesh as a check (30 atoms, 175 k-points): 1.7 min on 4 vCPUs (Intel Xeon).", "Our DFT code, r²SCAN single point (30 atoms, 180 k-points): 44 s on 16 vCPUs (AMD EPYC).", "Together these used 27 vCPU-minutes."]}}